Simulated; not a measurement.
{"material": "amorphous Zr₅₃Hf₃₂Si₁₅ oxynitride with 38% N", "nominal_atomic_percent": {"Hf": 11.94, "N": 23.82, "O": 38.87, "Si": 5.6, "Zr": 19.77}, "how_its_cells_were_made": "The learned potential PET-MAD-S 1.6 cooled 6 melts of about 101 atoms (starting temperature 4200 to 4500 K) at 91 to 99 K/ps, with its pressure corrected to DFT's, to 45% of their starting temperature, and then to 300 K in a few ps. VASP, in r²SCAN+rVV10 without spin, then relaxed each glass's atoms and volume at 0 K. Springs kept the hot anions from pairing. So fast a quench leaves more disorder than a real glass has, and the composition may really crystallise or unmix.", "cell": "Number 4 of 6. One cell's values scatter about the glass's.", "atoms_in_the_cell": {"Hf": 12, "N": 24, "O": 38, "Si": 5, "Zr": 20}, "structure": {"method": "A learned potential's quench, last relaxed in r²SCAN+rVV10 by our DFT code.", "cubic_cell_side_angstrom": 10.773, "positions_angstrom": {"Hf": [[1.63, 9.23, 6.52], [8.86, 8.54, 1.98], [5.94, 10.23, 3.48], [1.07, 1.71, 0.69], [6.05, 6.25, 3.64], [6.02, 2.8, 2.21], [3.98, 0.81, 6.52], [6.46, 8.92, 9.86], [4.79, 5.32, 7.4], [8.0, 7.11, 7.29], [1.15, 9.27, 1.14], [8.91, 1.28, 2.7]], "N": [[8.38, 3.25, 6.12], [0.67, 10.63, 10.21], [10.18, 5.16, 1.33], [7.95, 6.33, 2.57], [9.28, 7.48, 8.83], [9.91, 5.0, 4.18], [6.25, 8.36, 7.76], [1.19, 2.68, 9.46], [2.17, 7.88, 2.33], [9.76, 4.45, 9.07], [5.41, 8.2, 3.63], [3.38, 1.14, 0.07], [2.85, 8.92, 10.72], [10.58, 10.25, 6.99], [1.99, 3.56, 1.22], [4.11, 5.25, 9.34], [10.03, 0.95, 4.48], [9.86, 7.8, 3.79], [5.42, 10.3, 5.46], [8.17, 10.16, 9.08], [5.22, 3.4, 0.42], [0.24, 3.51, 6.35], [1.43, 5.83, 9.4], [2.03, 0.25, 2.12]], "O": [[5.04, 6.13, 5.46], [4.62, 1.36, 2.68], [6.8, 5.7, 8.32], [9.91, 10.38, 1.87], [2.05, 2.81, 4.03], [2.9, 8.33, 5.12], [7.99, 3.55, 2.19], [3.49, 1.6, 8.32], [10.77, 2.22, 2.45], [0.8, 9.5, 4.53], [8.34, 8.8, 6.26], [7.34, 1.12, 1.28], [7.74, 5.29, 0.13], [5.81, 0.04, 9.94], [4.5, 2.35, 5.35], [9.78, 2.17, 0.1], [10.3, 8.08, 0.59], [2.09, 5.43, 3.81], [3.77, 7.18, 7.46], [7.67, 6.46, 5.09], [4.99, 7.53, 10.37], [9.37, 1.94, 8.47], [5.05, 6.14, 1.78], [7.06, 2.61, 9.39], [1.42, 8.61, 8.49], [7.27, 8.62, 0.84], [7.03, 1.61, 3.77], [9.4, 5.56, 6.79], [5.32, 4.19, 3.57], [2.97, 4.61, 6.61], [5.89, 1.15, 7.47], [0.96, 7.02, 6.25], [7.97, 9.93, 3.41], [4.65, 9.96, 1.78], [8.13, 0.68, 6.09], [3.4, 9.82, 7.49], [5.95, 3.71, 7.05], [2.14, 0.54, 5.75]], "Si": [[10.32, 2.92, 9.44], [8.93, 6.37, 4.0], [8.5, 5.01, 1.58], [3.66, 0.52, 1.62], [9.64, 4.32, 5.69]], "Zr": [[7.03, 10.19, 7.2], [10.18, 9.39, 8.87], [1.26, 0.92, 3.95], [10.02, 1.62, 6.5], [5.03, 1.87, 9.6], [5.68, 5.39, 10.73], [7.91, 3.97, 8.1], [4.08, 8.0, 1.64], [8.1, 1.1, 10.17], [2.49, 4.08, 10.15], [1.28, 7.35, 4.1], [9.56, 9.7, 4.96], [3.44, 4.04, 4.68], [2.53, 10.54, 9.39], [0.89, 5.28, 7.29], [6.63, 2.19, 5.72], [3.03, 7.28, 9.27], [4.73, 8.25, 5.85], [0.72, 4.21, 2.68], [10.23, 6.13, 10.2]]}}, "density": {"method": "The volume that VASP's r²SCAN+rVV10 gave after the learned potential's quench.", "known_error": "It was 4% from the measured density (root mean square) in 45 oxide glasses and dense films.", "g_per_cm3": 6.71}, "thermal_conductivity": {"method": "Calculated by the harmonic theory of Allen and Feldman, in r²SCAN+rVV10 without spin, by our plane-wave PAW DFT code. That relaxed the cell's atoms again at its volume, to 0.003 eV/Å, and found its force constants by perturbation theory, at 500 eV and Γ. They were interpolated to 4×4×4 wavevectors, with the long-ranged forces of the Born charges. A mode's diffusivity sums its couplings to the others by the heat flux, and we gave that sum's delta function a Gaussian's standard deviation of 1.2 meV, which is four spacings of the lower half of the modes. The modes have Bose–Einstein statistics, and the structure is frozen at every temperature. Anharmonicity, the long free paths of sound waves, any electrons' heat and a film's interfaces are left out.", "known_error": "It usually reads low, and it failed its check on films. For about 55 bulk oxide glasses at room temperature, it gave a median 0.8 of the measured value, and 0.65 to 1.1 for eight in ten. About a quarter of those were measured as diffusivities, which we multiplied by our own heat capacities. For 19 oxide and nitride films the median was 0.8 too, but that range was 0.5 to 1.6, and it predicted the changes between one laboratory's films no better than assuming none. In–Zn and In–Ga–Zn oxides read 0.45 to 0.75, and no oxide of Hf or Zr could be checked. Other temperatures are nearly unchecked, and the cold values can be much lower still, as Si₃N₄'s was at 100 K.", "at_300_k_w_per_m_k": 0.884, "along_x_y_and_z_at_300_k_w_per_m_k": [0.833, 0.915, 0.905], "by_temperature_w_per_m_k": {"100 K": 0.43, "150 K": 0.602, "200 K": 0.728, "250 K": 0.819, "300 K": 0.884, "400 K": 0.965, "500 K": 1.01, "600 K": 1.04}}, "dielectric_response": {"method": "Perturbation theory in r²SCAN+rVV10 by our DFT code, on a shifted 2×2×2 mesh, with the ions' part from the harmonic modes at Γ. One soft mode can dominate that part in a cell.", "known_error": "These weren't themselves checked against measurements. In 356 oxide cells both constants were a median 2% above those of a method in VASP, whose static constant erred by about 25% against measured oxides. That one was 1.6 to 1.8 times too high for five of nine films with much La or Zr, and only 0.4 to 0.6 of the four highest measured constants, those of Nb₂O₅, SrTa₂O₆, LaLuO₃ and a bismuth borate.", "electronic_dielectric_constant": 5.61, "static_dielectric_constant": 32.7, "mean_born_charges_e": {"Hf": 5.02, "N": -3.18, "O": -2.68, "Si": 3.25, "Zr": 5.08}}, "run_times": ["r²SCAN+rVV10 relaxation, perturbation theory with a field and Allen–Feldman sums in our DFT code (99 atoms): 613 s on 16 vCPUs (AMD EPYC)."]}